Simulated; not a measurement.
{"formula": "Hf3MnAl3Si2", "space_group": "P-62m", "property": "plasma frequency and Fermi velocity", "method": {"name": "r²SCAN", "program": "The DFT code and BoltzTraP2 26.3.1", "known_error": "In our tests on 28 metals, its plasma frequencies missed the measured ones by 13% in the median and were mostly too high, most of all in the magnets Fe and FeSn, at 1.7 and 2.6 times the measured."}, "notes": ["BoltzTraP2 interpolated the bands from 2207 irreducible k-points. The sums over the Fermi surface are at 300 K, without spin–orbit coupling, averaged over magnetic domains. The plasma frequency is Drude's, unscreened. All electrons are taken to have one mean free path λ, which isn't calculated. Correlations that make electrons heavier are left out.", "These are the figures of the magnetic order that is given, and can change much with that order.", "The remaining notes are on the crystal's structure and ground state.", "r²SCAN can give a metal moments that are too large, or that the real one lacks, and can choose the wrong order."], "values": {"plasma_frequency_eV": 1.93, "rms_fermi_velocity_1e5_m_per_s": 2.56, "resistivity_times_mean_free_path_1e-16_ohm_m2": 36.8, "lowest_plasma_frequency_eV": 1.78, "highest_plasma_frequency_eV": 2.19, "resistivity_times_mean_free_path_along_best_axis_1e-16_ohm_m2": 26.5, "resistivity_times_mean_free_path_along_worst_axis_1e-16_ohm_m2": 45.6}, "structure": {"cell": {"a": 6.539, "c": 3.947}, "sites": [["Hf", "3f", 0.4144, 0, 0], ["Mn", "1a", 0, 0, 0], ["Al", "3g", 0.7638, 0, 0.5], ["Si", "2d", "1/3", "2/3", 0.5]], "relaxed_in": "r²SCAN", "starting_structure": "a calculated one from the Alexandria database"}, "ground_state": {"method": "r²SCAN", "program": "dft", "energy_above_hull_meV_per_atom": 94, "magnetic_order": "antiferromagnetic"}, "notes_on_the_results": {"notes": ["The plasma frequency is 1.78 eV in the ab plane and 2.19 along c, with a root mean square of 1.93. On their own k-mesh, these sums have 0.35 states per eV and atom at the Fermi level.", "The resistivity times λ is 45.6 × 10⁻¹⁶ Ω m² in the ab plane and 26.5 along c, with a harmonic mean of 36.8.", "The remaining notes are on the crystal's structure and ground state.", "Spin–orbit coupling takes the ground state's density of states at the Fermi level from 0.39 to 0.48 per eV per atom."]}, "run_times": {"this_property": ["r²SCAN single point with band energies, 13 runs (18 atoms, 384 k-points, spin-polarised): from 47 s (bands at 48 k-points) to 4.2 min (bands at 552 k-points) on 16 vCPUs (AMD EPYC), summing to 34 min.", "BoltzTraP2, band interpolation and Boltzmann transport, 5 runs (18 atoms, 14 bands): from 6 s (120 irreducible k-points) to 51 s (2,207 irreducible k-points) on 4 vCPUs (AMD EPYC), summing to 84 s.", "Together these used 9.1 vCPU-hours."]}}